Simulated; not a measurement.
{"material": "amorphous SiO₂/largely crystalline HfO₂ with an oxide layer of 50% Sc and 50% Tc", "family": "dipole layers between amorphous silica and largely crystalline hafnia", "design": {"dopant": "Sc", "codopant": "Tc", "share": 50}, "added_cations_1e14_per_cm2": {"Sc": 3.63, "Tc": 3.63}, "method": "Learned potentials made this structure. NEP89 quenched the two films, and PET-MAD relaxed them, and then, with every mass set to 25 u, melted the middle of the stack at 5000 K, held it at 3200 K for 4.5 ps, cooled it to 1400 K in 9 ps and then to 100 K, and relaxed it. r²SCAN at 500 eV (PAW, Γ point, dipole correction) then relaxed it for up to 12 steps, towards 0.12 eV/Å. Atoms tagged 0 stayed where the potentials put them, and those tagged 2 moved as one body. The undoped stacks' and crystalline oxides' values were calculated beforehand in the DFT code, with the same PAW files. A threshold shift is the vacuum step of a blank, which is the same stack with a layer of HfO₂, less this stack's. In trials with Tc alone, no chain of bonds joined the silica to the hafnia in 8 of 11 cells. The shift of such a cell is that of two separate faces with the oxide between them, and not of a bonded gate stack.", "check_against_measurements": "This method missed its check: for six elements, differences between mean shifts were 0.32 V off, where 0.25 was allowed and predicting no change gives 0.44. That supports a large change's direction, and not its size. The other quantities are unchecked. Measured with Sc alone, in other stacks: −0.05 V for a whole film of its oxide, with fixed charge taken out (Adachi et al., ECS Transactions 11(4), 157, 2007). No measured shift was compared for Tc.", "limits": "There is no silicon channel, gate metal or fixed charge, and the layer was put at the interface by hand. The potentials have no explicit long-range electrostatics. PET-MAD's energies favour large dipoles more than r²SCAN's do, so it probably exaggerates differences between layers. The slab's free faces can set its gap. The melt's height is fixed by an assumed volume for each oxide, which the added thickness mostly repeats.", "note": "This is one small glass. Its step scatters from glass to glass by 0.6 to 1.2 V, depending on the layer, so only the mean of many is a prediction. A state's shares are as the DFT code divides it among the atoms, and another division would give other shares.", "zero_of_the_shifts": "The blank only adds HfO₂ to HfO₂, which should shift nothing, yet its vacuum step lies 0.26 ± 0.05 V from that of the stack with no layer, for an unknown cause. So the zero of these shifts is unsure by about that much, and those from the blank were mostly more negative than the measured ones. This layer's mean shift is negative from the blank and positive from the stack with no layer, so the calculation doesn't show which way it moves a threshold.", "threshold_shift_of_all_cells_V": {"mean": -0.241, "standard_error": 0.084, "cells": 105, "mean_from_the_stack_with_no_layer": 0.039}, "left_out_of_the_mean_because": "the gap was under 0.2 eV", "r2SCAN": {"vacuum_step_hafnia_less_silica_eV": -0.565, "slab_gap_eV": 0.122, "highest_filled_state_shares": {"O": 0.96, "Si": 0.0, "Hf": 0.04, "Tc": 0.0, "Sc": 0.0}, "lowest_empty_state_shares": {"O": 0.48, "Si": 0.02, "Hf": 0.0, "Tc": 0.5, "Sc": 0.0}, "threshold_shift_V": -0.711, "largest_force_left_eV_per_angstrom": 0.065, "dopants": {"Sc": {"effective_coordination_number": 4.24, "oxygen_bond_angstrom": 2.049, "share_of_its_oxygens_on_Si": 0.53, "share_of_its_oxygens_on_Hf": 0.33}, "Tc": {"effective_coordination_number": 3.98, "oxygen_bond_angstrom": 1.742, "share_of_its_oxygens_on_Si": 0.22, "share_of_its_oxygens_on_Hf": 0.39}}, "Si_O_Si_bridges": 39, "oxygens_on_one_Si": 18, "O_O_bonds": 0}, "structure_from_the_learned_potentials": {"cell_angstrom": [10.5, 10.5, 31.0], "elements": "O O O O O O Si O Si Si Si O O O O O Si Si Si O O O O O O Si Si Si O O O Si O O O O Si O O O O Si O O O O Si Si O O Si Si O O Si O O O O O Si Si Si Si O O O Si O O O Si O O Hf O O Hf Hf Hf O O O Hf O O O O Hf O O O Hf O O Hf O O O O Hf O Hf O O Hf O O O O O O Hf Hf Hf O Hf Hf O O O Hf Hf O Hf O O O Hf O Hf O O O O O O O O Hf Hf O O Hf O O O O O O Tc Sc O O Sc Tc O O Tc O O O Sc O O O O O O O Sc Tc", "tags": "0100011001001011101011011001110111101000011011110111000011000001101010102222111211211221221221212221112212222111221111111222111212112121212222111111111111111111111111111111", "positions_angstrom": [[2.609, 7.785, 8.516], [7.048, 4.887, 11.598], [5.663, 5.964, 8.733], [4.306, 8.141, 6.568], [8.296, 1.01, 6.405], [7.118, 7.486, 12.483], [8.027, 0.682, 11.375], [8.242, 5.737, 7.728], [5.286, 4.387, 8.667], [10.086, 4.691, 12.021], [10.488, 8.053, 6.682], [6.395, 3.799, 7.658], [2.753, 0.713, 12.422], [2.153, 3.563, 5.948], [5.436, 3.601, 10.052], [1.128, 9.694, 9.853], [2.052, 5.776, 11.248], [8.825, 5.439, 6.242], [1.264, 8.124, 9.375], [3.838, 4.085, 8.005], [4.696, 0.878, 10.567], [3.357, 6.302, 11.971], [0.274, 1.742, 6.238], [7.503, 2.238, 11.206], [0.37, 0.741, 13.528], [6.728, 1.001, 6.735], [0.624, 3.317, 6.482], [6.294, 10.336, 16.663], [7.746, 6.896, 10.002], [9.57, 0.575, 10.926], [6.477, 1.127, 8.363], [5.765, 0.22, 9.514], [8.776, 9.639, 19.78], [7.013, 10.249, 10.47], [5.45, 3.049, 12.563], [6.797, 8.0, 7.752], [0.898, 3.519, 9.636], [1.538, 8.068, 6.164], [9.853, 0.628, 8.432], [2.889, 5.972, 6.493], [6.051, 10.086, 6.311], [5.178, 4.939, 17.334], [1.151, 1.912, 9.866], [4.785, 4.361, 5.588], [4.487, 9.152, 12.031], [2.078, 4.556, 10.116], [4.215, 0.241, 11.983], [0.224, 0.565, 9.796], [9.567, 6.902, 5.944], [10.106, 3.907, 10.589], [1.899, 0.317, 13.8], [7.726, 6.376, 11.54], [9.976, 4.324, 5.912], [4.895, 9.647, 8.633], [7.15, 6.618, 8.545], [6.222, 2.207, 5.751], [5.449, 1.045, 15.917], [1.258, 7.084, 10.603], [7.487, 4.775, 5.479], [0.604, 3.731, 8.037], [3.409, 4.463, 6.471], [5.507, 8.925, 7.314], [6.265, 3.812, 6.037], [6.417, 3.445, 11.319], [7.62, 9.899, 15.764], [0.049, 7.833, 8.334], [9.524, 3.75, 13.267], [2.859, 7.511, 6.933], [9.25, 6.056, 11.977], [9.984, 9.557, 6.333], [7.942, 0.138, 12.91], [9.77, 0.587, 6.826], [8.799, 3.666, 23.507], [1.806, 8.918, 23.514], [7.049, 10.331, 23.992], [3.549, 1.272, 25.521], [10.385, 7.84, 17.271], [6.766, 0.602, 20.11], [6.958, 6.069, 20.155], [5.301, 2.418, 25.095], [8.322, 1.838, 20.685], [2.491, 2.493, 20.915], [3.555, 8.963, 25.472], [10.22, 0.672, 20.127], [3.606, 10.088, 21.836], [1.802, 6.196, 23.704], [7.052, 6.522, 25.516], [6.273, 4.906, 18.604], [7.051, 5.081, 23.991], [1.802, 3.668, 23.51], [0.907, 4.43, 15.124], [5.304, 3.664, 23.508], [3.55, 10.33, 23.996], [5.124, 9.705, 19.793], [8.801, 8.915, 23.51], [8.858, 3.728, 21.09], [0.053, 6.522, 25.519], [5.3, 0.944, 23.707], [7.052, 1.273, 25.517], [2.435, 8.659, 16.746], [4.234, 8.013, 18.288], [10.461, 2.674, 19.7], [8.8, 2.419, 25.092], [3.552, 3.713, 25.466], [7.241, 4.795, 21.708], [1.803, 7.667, 25.096], [1.802, 0.945, 23.706], [0.051, 1.273, 25.519], [3.553, 6.52, 25.517], [3.237, 4.963, 21.735], [1.856, 4.757, 19.534], [0.222, 4.516, 21.728], [0.051, 10.332, 23.995], [3.552, 5.081, 23.99], [8.968, 8.586, 21.516], [4.996, 8.001, 14.343], [3.61, 0.713, 20.08], [7.962, 5.498, 17.396], [7.218, 2.571, 14.572], [10.34, 9.655, 15.522], [9.659, 2.269, 15.578], [5.302, 7.668, 25.092], [1.801, 2.418, 25.094], [0.05, 8.964, 25.47], [5.178, 8.5, 21.466], [0.147, 7.634, 21.245], [6.945, 10.079, 21.83], [8.801, 0.942, 23.704], [1.944, 8.616, 21.257], [5.3, 8.916, 23.507], [3.441, 1.929, 16.646], [3.498, 7.543, 21.861], [5.302, 6.193, 23.702], [1.104, 6.998, 14.958], [7.049, 8.964, 25.467], [7.207, 7.554, 21.476], [7.051, 3.715, 25.468], [5.274, 1.794, 20.31], [0.048, 3.715, 25.465], [0.051, 5.083, 23.992], [8.802, 7.668, 25.095], [8.802, 6.194, 23.704], [10.242, 10.218, 21.915], [10.442, 2.464, 17.664], [4.419, 3.54, 17.326], [9.491, 4.159, 17.116], [8.851, 5.547, 15.281], [7.094, 0.254, 18.058], [3.513, 0.696, 18.129], [5.353, 9.098, 17.035], [9.802, 4.084, 15.091], [9.212, 0.526, 14.465], [4.215, 6.227, 17.44], [5.267, 0.605, 13.27], [3.454, 7.843, 13.272], [0.952, 8.342, 15.963], [1.086, 5.127, 12.406], [8.613, 4.943, 19.52], [5.617, 2.202, 14.203], [10.001, 0.52, 18.044], [4.37, 3.14, 14.841], [6.383, 5.149, 16.235], [6.262, 8.964, 13.344], [2.668, 8.298, 19.427], [1.588, 0.05, 20.196], [7.873, 7.267, 18.29], [5.26, 7.12, 19.84], [2.559, 1.074, 15.061], [1.728, 2.735, 17.229], [2.058, 9.194, 14.01], [8.748, 9.271, 17.739], [1.92, 4.112, 21.066]]}, "structure_after_r2SCAN": {"cell_angstrom": [10.5, 10.5, 31.0], "elements": "O O O O O O Si O Si Si Si O O O O O Si Si Si O O O O O O Si Si Si O O O Si O O O O Si O O O O Si O O O O Si Si O O Si Si O O Si O O O O O Si Si Si Si O O O Si O O O Si O O Hf O O Hf Hf Hf O O O Hf O O O O Hf O O O Hf O O Hf O O O O Hf O Hf O O Hf O O O O O O Hf Hf Hf O Hf Hf O O O Hf Hf O Hf O O O Hf O Hf O O O O O O O O Hf Hf O O Hf O O O O O O Tc Sc O O Sc Tc O O Tc O O O Sc O O O O O O O Sc Tc", "tags": "0100011001001011101011011001110111101000011011110111000011000001101010102222111211211221221221212221112212222111221111111222111212112121212222111111111111111111111111111111", "positions_angstrom": [[2.609, 7.785, 8.516], [7.009, 4.869, 11.625], [5.663, 5.964, 8.733], [4.306, 8.141, 6.568], [8.296, 1.01, 6.405], [7.086, 7.477, 12.504], [8.003, 0.664, 11.358], [8.242, 5.737, 7.728], [5.286, 4.387, 8.667], [10.045, 4.688, 11.946], [10.488, 8.053, 6.682], [6.395, 3.799, 7.658], [2.673, 0.62, 12.346], [2.153, 3.563, 5.948], [5.426, 3.58, 10.038], [1.113, 9.68, 9.864], [2.031, 5.747, 11.242], [8.825, 5.439, 6.242], [1.262, 8.115, 9.374], [3.838, 4.085, 8.005], [4.683, 0.862, 10.568], [3.332, 6.244, 11.988], [0.274, 1.742, 6.238], [7.472, 2.223, 11.212], [0.296, 0.689, 13.535], [6.728, 1.001, 6.735], [0.624, 3.317, 6.482], [6.166, 10.399, 16.571], [7.726, 6.878, 10.014], [9.548, 0.559, 10.924], [6.477, 1.127, 8.363], [5.755, 0.221, 9.504], [8.584, 9.486, 19.593], [7.0, 10.235, 10.449], [5.379, 3.044, 12.531], [6.797, 8.0, 7.752], [0.887, 3.499, 9.621], [1.538, 8.068, 6.164], [9.853, 0.628, 8.432], [2.889, 5.972, 6.493], [6.051, 10.086, 6.311], [4.934, 5.036, 17.096], [1.131, 1.9, 9.884], [4.785, 4.361, 5.588], [4.453, 9.112, 12.025], [2.061, 4.525, 10.122], [4.163, 0.19, 11.956], [0.209, 0.549, 9.799], [9.567, 6.902, 5.944], [10.064, 3.91, 10.525], [1.829, 0.263, 13.737], [7.677, 6.371, 11.552], [9.976, 4.324, 5.912], [4.895, 9.647, 8.633], [7.15, 6.618, 8.545], [6.222, 2.207, 5.751], [5.338, 1.166, 15.829], [1.256, 7.067, 10.601], [7.487, 4.775, 5.479], [0.604, 3.731, 8.037], [3.409, 4.463, 6.471], [5.507, 8.925, 7.314], [6.265, 3.812, 6.037], [6.394, 3.431, 11.304], [7.428, 9.975, 15.596], [0.049, 7.833, 8.334], [9.439, 3.698, 13.16], [2.859, 7.511, 6.933], [9.206, 6.041, 11.98], [9.984, 9.557, 6.333], [7.886, 0.118, 12.882], [9.77, 0.587, 6.826], [8.555, 3.426, 23.374], [1.562, 8.677, 23.381], [6.806, 10.09, 23.859], [3.306, 1.031, 25.388], [10.647, 7.87, 17.461], [6.534, 0.468, 20.006], [6.433, 5.658, 20.251], [5.057, 2.178, 24.962], [8.088, 1.689, 20.627], [2.26, 2.325, 20.762], [3.311, 8.722, 25.339], [9.956, 0.532, 20.034], [3.394, 9.888, 21.697], [1.559, 5.955, 23.571], [6.808, 6.281, 25.383], [5.997, 4.959, 18.39], [6.807, 4.84, 23.858], [1.558, 3.427, 23.377], [0.693, 4.36, 15.098], [5.061, 3.424, 23.375], [3.307, 10.09, 23.862], [4.964, 9.576, 19.63], [8.557, 8.675, 23.377], [8.619, 3.56, 21.058], [-0.191, 6.281, 25.386], [5.056, 0.703, 23.574], [6.808, 1.032, 25.384], [2.477, 8.831, 16.62], [4.095, 8.073, 18.159], [10.184, 2.604, 19.671], [8.557, 2.178, 24.959], [3.309, 3.473, 25.333], [6.87, 4.403, 21.692], [1.56, 7.426, 24.963], [1.558, 0.705, 23.573], [-0.193, 1.033, 25.386], [3.31, 6.279, 25.384], [3.039, 4.753, 21.632], [1.594, 4.613, 19.47], [-0.028, 4.358, 21.648], [-0.192, 10.092, 23.862], [3.308, 4.84, 23.857], [8.715, 8.382, 21.338], [4.918, 7.993, 14.336], [3.361, 0.515, 19.95], [7.712, 5.503, 17.283], [7.055, 2.722, 14.507], [10.075, 9.428, 15.565], [9.474, 2.23, 15.505], [5.058, 7.427, 24.959], [1.558, 2.178, 24.961], [-0.193, 8.723, 25.337], [4.925, 8.343, 21.325], [-0.083, 7.47, 21.056], [6.73, 9.832, 21.668], [8.558, 0.702, 23.571], [1.695, 8.471, 21.148], [5.056, 8.675, 23.374], [3.201, 1.976, 16.584], [3.234, 7.358, 21.674], [5.058, 5.952, 23.569], [1.2, 6.913, 15.106], [6.805, 8.724, 25.334], [6.994, 7.26, 21.275], [6.808, 3.474, 25.335], [5.02, 1.623, 20.239], [-0.195, 3.474, 25.332], [-0.192, 4.842, 23.859], [8.558, 7.427, 24.962], [8.559, 5.954, 23.571], [9.995, 9.999, 21.776], [10.189, 2.454, 17.66], [4.161, 3.634, 17.143], [9.176, 4.088, 17.007], [8.735, 5.482, 15.137], [6.951, 0.346, 17.935], [3.35, 0.7, 17.992], [5.211, 9.183, 16.901], [9.592, 3.994, 14.962], [9.142, 0.392, 14.442], [3.988, 6.325, 17.198], [5.182, 0.618, 13.25], [3.39, 7.806, 13.273], [0.969, 8.311, 16.015], [1.032, 5.098, 12.381], [8.21, 4.935, 19.539], [5.47, 2.247, 14.184], [9.844, 0.522, 17.934], [4.284, 3.285, 14.77], [6.171, 5.196, 16.035], [6.216, 8.952, 13.392], [2.551, 8.444, 19.303], [1.332, 0.005, 20.12], [7.947, 7.393, 17.539], [4.996, 7.009, 19.694], [2.533, 1.082, 14.936], [1.471, 2.698, 17.157], [1.951, 9.151, 13.991], [8.677, 9.248, 17.468], [1.686, 3.932, 20.988]]}, "run_times": ["melt and quench of 2 cells with the learned potential PET-MAD, 64 runs (172 atoms): 2,296 to 7,483 s each on 4 vCPUs (AMD EPYC, Intel Xeon).", "r²SCAN relaxation, 128 runs (172 atoms): 174 to 1,281 s each on 16 vCPUs (AMD EPYC, Intel Xeon).", "HSE06 single point, 4 runs (172 atoms): 741 to 2,002 s each on 16 vCPUs (AMD EPYC, Intel Xeon)."]}